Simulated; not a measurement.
{"formula": "Li2YScS4", "space_group": "P2/m", "property": "spin–orbit splittings at the band edges", "method": {"name": "r²SCAN with spin–orbit coupling", "program": "dft", "known_error": "In our tests on 11 semiconductors with no atom heavier than tellurium, r²SCAN's split-off energies were typically 5% under the measured ones (in Carrier and Wei, arXiv:cond-mat/0403409), while its gaps are usually too narrow, and its spin splittings have had only one test against measurement (Sakano et al., arXiv:1205.3005)."}, "notes": ["The bands, and so the gap, were made self-consistent with spin–orbit coupling, with no atom moved.", "The crystal has an inversion, which with time reversal keeps every level twofold, so no band's spins are split.", "Coordinates of k are in the reciprocal axes of the conventional cell.", "The remaining notes are on the crystal's structure and ground state.", "The gap in r²SCAN is typically 20 to 30% too narrow, by our tests."], "values": {"r²SCAN_gap_without_the_coupling_eV": 2.06, "r²SCAN_gap_with_the_coupling_eV": 2.05, "valence_top_at": "near k = (0, 0.08, 0)", "conduction_bottom_at": "zone-boundary point k = (0.5, 0.5, −0.5)", "valence_spin_splitting_meV": 0, "valence_spin_splitting_coefficient_α_eV_Å": 0, "conduction_spin_splitting_meV": 0, "conduction_spin_splitting_coefficient_α_eV_Å": 0}, "structure": {"cell": {"a": 6.509, "b": 3.802, "c": 6.589, "beta": 109.71}, "sites": [["Li", "1a", 0, 0, 0], ["Li", "1f", 0, 0.5, 0.5], ["Y", "1e", 0.5, 0.5, 0], ["Sc", "1g", 0.5, 0, 0.5], ["S", "2m", 0.2524, 0, 0.7389], ["S", "2n", 0.2584, 0.5, 0.2638]], "relaxed_in": "r²SCAN", "starting_structure": "a calculated one from the Alexandria database"}, "ground_state": {"method": "r²SCAN", "program": "dft", "energy_above_hull_meV_per_atom": 13, "magnetic_order": "none"}, "notes_on_the_results": {"notes": ["Without the coupling, neither edge is a threefold level that lies clear of the other bands, so no split-off energy is given."]}, "run_times": {"this_property": ["r²SCAN+SOC single point with band energies (8 atoms, 54 k-points, with a search for the band edges over many further k-points): 14 s on 16 vCPUs (Intel Xeon)."]}}